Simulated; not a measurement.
{"formula": "K3Pr(PO4)2", "space_group": "P2_1/m", "property": "orbital make-up of the electronic states", "method": {"name": "r²SCAN, with Löwdin's projections of the states", "program": "our DFT code", "known_error": "In our tests on 61 crystals, our DFT code and VASP agreed within 0.05 eV on a centre and 1 point on a share nine times in ten, but another choice of orbitals often changes a share by 10 to 60% of itself, and typically moves a centre by 0.1 eV, or by 0.3 for an early metal's d and 0.7 for a metal's p."}, "notes": ["Our DFT code projects the states on free atoms' orbitals, made orthogonal by Löwdin's method, and our own script averages over energy, so counts and shares are approximate.", "A shell's centre is the mean energy of the middle 80% of its filled states, over all its element's atoms, and its marks are the means around their 10% and 90% points. Its count includes its share of the bonds, so a formally empty shell has one too.", "What a shell has below the lowest energy that is counted, as in the 2s bands of N, O and F, is left out, so its count can be short.", "Energies are from the valence-band top, and states are counted down to −12 eV, or −17 for K 3p. A shell may have gaps between its marks, so its centre is a mean and needn't be a level. Weight in a distant band can pull a mark far out, and the centre too.", "The shares of the highest filled and the lowest empty state are means over any states that are degenerate with them. Those within 0.3 eV can differ, since a flatter band nearby can outweigh that state.", "The rest of the states lies in shells that aren't named, such as most elements' outer s, or in no orbital, as between the atoms. Most metals' empty p shells aren't projected on, so their neighbours' counts and shares take in part of that weight.", "The d shell of Pr is wide enough to take in part of the neighbours' states, so its weight in the filled states can be too high.", "The remaining notes are on the crystal's structure and ground state.", "Pr is calculated as trivalent, with its 4f electrons held in the core, so their moment and levels are left out. Its PAW file is pslibrary's, regenerated with an added f projector that was set by agreement with VASP.", "Pr's filled 4f level can really lie above the anions' bands, and narrow the gap greatly.", "The gap in r²SCAN is usually too narrow, unless a real 4f level lies inside it."], "structure": {"cell": {"a": 7.459, "b": 5.655, "c": 9.596, "beta": 90.76}, "sites": [["K", "2e", 0.0085, 0.25, 0.1897], ["K", "2e", 0.3003, 0.25, 0.9171], ["K", "2e", 0.8625, 0.25, 0.5951], ["Pr", "2e", 0.5073, 0.25, 0.2932], ["P", "2e", 0.3005, 0.25, 0.5749], ["P", "2e", 0.7374, 0.25, 0.9148], ["O", "2e", 0.216, 0.25, 0.4265], ["O", "2e", 0.5063, 0.25, 0.5576], ["O", "2e", 0.6805, 0.25, 0.0694], ["O", "2e", 0.9408, 0.25, 0.901], ["O", "4f", 0.2421, 0.0268, 0.6548], ["O", "4f", 0.3418, 0.5276, 0.1578]], "relaxed_in": "r²SCAN", "starting_structure": "a calculated one from the Materials Project"}, "values": {"filled_shells": {"K 3p": {"electrons_per_atom": 6.0, "centre_eV": -11.5, "lower_mark_eV": -11.8, "upper_mark_eV": -11.3}, "Pr 5d": {"electrons_per_atom": 1.2, "centre_eV": -3.35, "lower_mark_eV": -6.2, "upper_mark_eV": -0.9}, "P 3p": {"electrons_per_atom": 1.1, "centre_eV": -4.75, "lower_mark_eV": -5.2, "upper_mark_eV": -3.2}, "O 2p": {"electrons_per_atom": 5.1, "centre_eV": -2.42, "lower_mark_eV": -5.5, "upper_mark_eV": -0.4}}, "shares_within_0.3_eV_of_the_valence_band_top_percent": {"O 2p": 98, "the rest": 1}, "shares_within_0.3_eV_of_the_conduction_band_bottom_percent": {"Pr 5d": 75, "O 2p": 5, "P 3p": 3, "the rest": 17}, "shares_of_the_highest_filled_state_percent": {"O 2p": 99, "the rest": 1}, "shares_of_the_lowest_empty_state_percent": {"Pr 5d": 60, "P 3p": 3, "O 2p": 3, "the rest": 34}}, "ground_state": {"method": "r²SCAN", "program": "our DFT code", "energy_above_hull_meV_per_atom": 0, "magnetic_order_without_4f_moments": "none"}, "notes_on_the_results": {"notes": ["The highest energy at which K 3p holds most of the states is −11.25 eV, and the next band begins 3.75 eV above that."]}, "run_times": {"this_property": ["Our DFT code, r²SCAN single point with density of states (28 atoms, 60 k-points, 480-point k-mesh for the density of states): 56 s on 16 vCPUs (AMD EPYC)."]}}